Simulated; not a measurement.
{"formula": "RbCuTiTe2Se", "space_group": "P2_1/m", "property": "relaxed structure and formation energy", "method": {"name": "r²SCAN+rVV10", "program": "dft"}, "notes": ["A learned potential took the relaxation's first steps, and DFT finished it. No distortion of lower symmetry was looked for, except any that an order of spins or orbitals brings, so the crystal may be unstable against one.", "The values with spin–orbit coupling rest on a further run, with no atom moved and the spins started along c. All the others leave it out.", "The hull is built from a list of measured and predicted phases of these elements, in the same method. Most of those were relaxed by a learned potential and then loosely by DFT, which in a few left the potential's cell as it was.", "In our tests the cohesive energies of 22 transition metals missed by 0.4 eV per atom on average, and a compound carries its elements' errors in proportion.", "The states at the Fermi level are averaged over about 0.1 eV.", "A label such as Te1 counts that element's sites, in the structure's order.", "Our list of phases has no other structure of this formula, so none was compared."], "caution": "Some of these results are doubtful; see the notes after them.", "values": {"formation_energy_eV_per_atom": -0.943, "energy_above_hull_meV_per_atom": 9, "cohesive_energy_eV_per_atom": 3.87, "band_gap_eV": 0.0, "states_at_fermi_level_per_eV_per_atom": 0.14, "unenhanced_sommerfeld_coefficient_mJ_per_K2_per_mol_of_atoms": 0.34, "density_g_per_cm3": 5.44, "volume_Å3_per_atom": 27.04, "magnetic_order": "ferromagnetic", "kind_of_order_is_decided_in_this_method": false, "net_moment_μB_per_formula_unit": 0.08, "formation_energy_with_spin_orbit_eV_per_atom": -0.939, "band_gap_with_spin_orbit_eV": 0.0, "states_at_fermi_level_with_spin_orbit_per_eV_per_atom": 0.13, "dimensions_of_bonding": 3, "is_polar": false, "nearest_neighbours_Å": {"Cu–Te": 2.58, "Ti–Se": 2.58, "Rb–Se": 3.38}, "neighbours": {"Rb": "2 Se at 3.38 Å, 6 Te at 3.60 to 3.94 Å and 2 Rb at 3.92 Å", "Cu": "4 Te (1 at 2.58, 2 at 2.59 and 1 at 2.64 Å) and 2 Cu at 2.72 Å [CuTe₄ tetrahedron, angles 98 to 117°]", "Ti": "3 Se (1 at 2.58 and 2 at 2.62 Å) and 3 Te (1 at 2.76 and 2 at 2.79 Å) [TiSe₃Te₃ octahedron, angles 83 to 100°]", "Te1": "1 Cu at 2.58 Å, 2 Ti at 2.79 Å and 3 Rb (2 at 3.60 and 1 at 3.80 Å)", "Te2": "3 Cu (2 at 2.59 and 1 at 2.64 Å), 1 Ti at 2.76 Å and 3 Rb (2 at 3.65 and 1 at 3.94 Å)", "Se": "3 Ti (1 at 2.58 and 2 at 2.62 Å) and 2 Rb at 3.38 Å"}, "shortest_distances_of_other_pairs_Å": {"Cu–Ti": 3.27, "Ti–Ti": 3.88}, "lowest_mixture_of_other_formulas": [{"formula": "Rb2Cu2TiTe4", "space_group": "C222", "share_of_atoms": 0.75, "formation_energy_eV_per_atom": -0.835, "structure_is_by_analogy": true}, {"formula": "TiSe2", "space_group": "P-3m1", "share_of_atoms": 0.25, "formation_energy_eV_per_atom": -1.304, "structure_is_from": "the Materials Project"}], "energy_above_that_mixture_meV_per_atom": 9}, "structure": {"cell": {"a": 8.93, "b": 3.919, "c": 10.201, "beta": 114.64}, "sites": [["Rb", "2e", 0.2306, 0.25, 0.2323], ["Cu", "2e", 0.4239, 0.25, 0.9026], ["Ti", "2e", 0.8222, 0.25, 0.3522], ["Te", "2e", 0.3968, 0.25, 0.6407], ["Te", "2e", 0.7451, 0.25, 0.0606], ["Se", "2e", 0.9759, 0.25, 0.6294]], "relaxed_in": "r²SCAN+rVV10", "before_relaxation": {"source": "a calculated one from the Open Quantum Materials Database", "space_group": "P2_1/m", "cell": {"a": 9.047, "b": 3.926, "c": 10.384, "beta": 115.44}, "sites": [["Rb", "2e", 0.2305, 0.25, 0.2312], ["Cu", "2e", 0.4229, 0.25, 0.9], ["Ti", "2e", 0.8243, 0.25, 0.353], ["Te", "2e", 0.3949, 0.25, 0.6408], ["Te", "2e", 0.7475, 0.25, 0.0625], ["Se", "2e", 0.9741, 0.25, 0.6286]]}}, "notes_on_the_results": {"notes": ["Through its 4 Te, Cu shares edges with 2 Cu and 2 Ti, and corners with 2 Cu (Cu–Te–Cu 98°) and 1 Ti. Through its 3 Te and 3 Se, Ti shares edges with 2 Cu and 4 Ti, and a corner with 1 Cu. That count leaves out Rb.", "The formation energy is relative to bcc Rb, fcc Cu, ω-Ti (lower in r²SCAN+rVV10 than its usual form), trigonal Te and trigonal Se.", "The magnetic order is undecided, since no order with opposed spins was tried. DFT often gives a metal weak moments that the real one lacks, so this one's may not be real.", "It has no gap, as the valence and conduction bands overlap, by at least 0.33 eV.", "With spin–orbit coupling it has no gap, as the valence and conduction bands, of both spins together, overlap by at least 0.13 eV. Without it there is none, as they overlap by at least 0.18 eV. The two overlaps come from different k-points, so a change in them needn't all be the coupling's."], "on_the_method": {"known_error": "On compounds with a large volume per atom in our tests, it missed measured formation enthalpies by 0.06 eV per atom and volumes by 1.7% on average. Its competing phases and elements may have used any of our builds. Put on one zero, their energies agreed within 0.13 meV per atom in nine of ten, but about one magnetic run in fifty ended in another state."}}, "run_times": {"relaxation_and_ground_state": ["The learned potential PET-MAD, first guess at the structure, which DFT may not use (12 atoms): 10 s on 4 vCPUs (AMD EPYC).", "r²SCAN+rVV10 single point (12 atoms, 32 k-points, spin-polarised): 29 s on 4 vCPUs (Intel Xeon).", "r²SCAN+rVV10 single point, 5 runs (12 atoms): from 10 s (120 k-points, light settings) to 47 s (270 k-points, spin-polarised) on 16 vCPUs (Intel Xeon), summing to 2.1 min.", "r²SCAN+rVV10 relaxation (12 atoms, 120 k-points, spin-polarised, 7 steps): 50 s on 16 vCPUs (Intel Xeon).", "r²SCAN+rVV10 single point with band energies, 3 runs (12 atoms, 270 k-points, spin-polarised): from 19 s (bands at 10 k-points) to 99 s (bands at 216 k-points) on 16 vCPUs (Intel Xeon), summing to 2.6 min.", "r²SCAN+rVV10 single point with density of states (12 atoms, 70 k-points, 560-point k-mesh for the density of states, spin-polarised): 45 s on 16 vCPUs (Intel Xeon).", "r²SCAN+rVV10+SOC single point with density of states (12 atoms, 70 k-points, 560-point k-mesh for the density of states): 3.8 min on 16 vCPUs (Intel Xeon).", "r²SCAN+rVV10+SOC single point with band energies (12 atoms, 70 k-points, bands at 18 k-points): 44 s on 16 vCPUs (Intel Xeon).", "Together these used 2.9 vCPU-hours."]}}